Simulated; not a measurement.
{"formula": "SrNi2TeO6", "space_group": "R3", "property": "magnetic ground state among collinear orders", "method": {"name": "r²SCAN+U (U = 2.4 eV on Ni)", "program": "dft", "known_error": "On oxides and halides with a U in our tests, it told rightly whether a magnet has a net moment or is an antiferromagnet in 158 of 184, missed measured ordered moments by 0.3 μB on average, and gave an order to 10 of 11 that really have none. Its competing phases and elements may have used any of our builds. Put on one zero, their energies agreed within 0.13 meV per atom in nine of ten, but about one magnetic run in fifty ended in another state."}, "notes": ["The moments are spins alone, and a site's is that within a sphere whose radius is about 0.4 of its atom's shortest bond.", "A label such as Ni1 counts that element's sites, in the structure's order.", "The values with spin–orbit coupling rest on a further run, with no atom moved and the spins started along c. All the others leave it out.", "In our tests on oxides of divalent Mn or Ni, the gap in r²SCAN with a U was mostly too narrow, by up to 1.8 eV."], "caution": "Some of these results are doubtful; see the notes after them.", "structure": {"cell": {"a": 5.36, "c": 14.193}, "sites": [["Sr", "3a", 0, 0, 0], ["Ni", "3a", 0, 0, 0.2545], ["Ni", "3a", 0, 0, 0.4566], ["Te", "3a", 0, 0, 0.7701], ["O", "9b", 0.0042, 0.5627, 0.0283], ["O", "9b", 0.0188, 0.3865, 0.5157]], "relaxed_in": "r²SCAN+U (U = 2.4 eV on Ni)", "starting_structure": "a calculated one from the Open Quantum Materials Database"}, "values": {"magnetic_order": "antiferromagnetic", "kind_of_order_is_decided_in_this_method": true, "net_moment_μB_per_formula_unit": 0.0, "site_moments_μB": {"Ni1": [1.7, -1.7], "Ni2": [1.69, -1.69], "O1": [0.07, -0.07]}, "with_spin_orbit": {"sizes_of_spin_moments_μB": {"Ni": 1.7}}, "without_it_on_the_same_k_points": {"sizes_of_spin_moments_μB": {"Ni": 1.7}}, "list_of_orders": [{"order": "the ground state's order (spins opposed in none of the Ni1–Ni2 pairs at 2.87 Å and all at 3.61 Å)", "energy_meV_per_magnetic_atom": -6.5}, {"order": "spins opposed in none of the Ni1–Ni2 pairs at 2.87 Å and 1/3 at 3.61 Å", "energy_meV_per_magnetic_atom": -4.2}, {"order": "spins opposed in none of the Ni1–Ni2 pairs at 2.87 Å and 2/3 at 3.61 Å", "energy_meV_per_magnetic_atom": -4.1}, {"order": "spins opposed in all of the Ni1–Ni2 pairs at 2.87 Å and 1/3 at 3.61 Å", "energy_meV_per_magnetic_atom": -3.0}, {"order": "parallel spins", "energy_meV_per_magnetic_atom": 0}]}, "ground_state": {"method": "r²SCAN+U", "program": "dft", "energy_above_hull_meV_per_atom": 81}, "notes_on_the_results": {"notes": ["By their coarse meshes of k-points, the list's energies can be several meV off.", "The crystal lies 81 meV per atom above another structure of this formula, one from our own calculations in space group C2/m.", "Spins are parallel out to 2.87 Å, and opposed in all of the Ni1–Ni2 pairs at 3.61 Å. The spins form (001) layers 1.9 to 2.9 Å apart, two up and two down.", "This is the lowest state found from nine collinear starts. The list's distances and energies, per Ni, are from rougher runs with fewer k-points, on the structure relaxed from parallel spins. With the full k-points, and relaxed only where that promised a gain, this state lies 6.5 meV per Ni below parallel spins. Relaxing this order promised next to no gain, so its structure is the one to which the parallel start relaxed. The list leaves out further states, from −0.4 up."]}}